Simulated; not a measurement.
{"formula": "Ca3PdAl3Si2", "space_group": "P-62m", "property": "orbital make-up of the electronic states", "method": {"name": "r²SCAN, with Löwdin's projections of the states", "program": "our DFT code", "known_error": "In our tests on 61 crystals, our DFT code and VASP agreed within 0.05 eV on a centre and 1 point on a share nine times in ten, but another choice of orbitals often changes a share by 10 to 60% of itself, and typically moves a centre by 0.1 eV, or by 0.3 for an early metal's d and 0.7 for a metal's p."}, "notes": ["Our DFT code projects the states on free atoms' orbitals, made orthogonal by Löwdin's method, and our own script averages over energy, so counts and shares are approximate.", "A shell's centre is the mean energy of the middle 80% of its filled states, over all its element's atoms, and its marks are the means around their 10% and 90% points. Its count includes its share of the bonds, so a formally empty shell has one too.", "Energies are from the Fermi level, and states are counted down to −12 eV, or −17 for Al 3p and Si 3p. A shell may have gaps between its marks, so its centre is a mean and needn't be a level. Weight in a distant band can pull a mark far out, and the centre too.", "Densities of states are of both spins, and are converged to about 5%, except beside narrow peaks and in dips. Those at the Fermi level are averaged over about 0.1 eV, so beside a steep edge they take in its tail.", "The rest of the states lies in shells that aren't named, such as most elements' outer s, or in no orbital, as between the atoms. Most metals' empty p shells aren't projected on, so their neighbours' counts and shares take in part of that weight.", "The empty d shell of Ca is projected on for the shares, and not for the counts.", "The d shell of Ca is wide enough to take in part of the neighbours' states, so its weight at the Fermi level can be too high."], "structure": {"cell": {"a": 6.881, "c": 4.4}, "sites": [["Ca", "3f", 0.4248, 0, 0], ["Pd", "1a", 0, 0, 0], ["Al", "3g", 0.7645, 0, 0.5], ["Si", "2d", "1/3", "2/3", 0.5]], "relaxed_in": "r²SCAN", "starting_structure": "a calculated one from the Open Quantum Materials Database"}, "values": {"filled_shells": {"Pd 4d": {"electrons_per_atom": 9.4, "centre_eV": -3.29, "lower_mark_eV": -4.3, "upper_mark_eV": -2.3}, "Al 3p": {"electrons_per_atom": 2.4, "centre_eV": -2.82, "lower_mark_eV": -7.2, "upper_mark_eV": -0.3}, "Si 3p": {"electrons_per_atom": 3.6, "centre_eV": -2.06, "lower_mark_eV": -4.8, "upper_mark_eV": -0.6}}, "states_at_the_fermi_level_per_eV_per_atom": 0.35, "mean_states_per_eV_per_atom_in_ranges_from_the_fermi_level": {"−1.5 to 0 eV": 0.5, "−0.3 to 0 eV": 0.61, "0 to 0.3 eV": 0.22, "0 to 1.5 eV": 0.26}, "shares_at_the_fermi_level_percent": {"Al 3p": 34, "Ca 3d": 29, "Si 3p": 22, "Pd 4d": 3, "the rest": 13}, "states_at_the_fermi_level_per_eV_per_atom_of_its_element": {"Ca 3d": 0.31, "Pd 4d": 0.086, "Al 3p": 0.36, "Si 3p": 0.35}}, "ground_state": {"method": "r²SCAN", "program": "our DFT code", "energy_above_hull_meV_per_atom": 12, "magnetic_order": "none"}, "notes_on_the_results": {"notes": ["Within 1.5 eV of the Fermi level the density of states, per eV and atom and averaged over about 0.1 eV, is highest (0.66) at −0.20 eV. It stays above half of that from −0.62 to +0.03 eV. Within 1.5 eV of the Fermi level it is lowest (0.063) at +0.65 eV."]}, "run_times": {"this_property": ["Our DFT code, r²SCAN single point with density of states, 2 runs (9 atoms, 288 k-points, 1,815-point k-mesh for the density of states): 14 to 16 s each on 16 vCPUs (AMD EPYC).", "Of these, the runs added for the analysis of the shells (methods run: r²SCAN) used 3.7 vCPU-minutes.", "Of these, the runs added for the analysis of the Fermi level (methods run: r²SCAN) used 4.3 vCPU-minutes.", "A calculation may also rest on runs that weren't added for it."]}}